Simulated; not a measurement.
{"formula": "ScPO4", "space_group": "I4_1/amd", "property": "doping limits", "method": {"name": "r²SCAN supercells of the charged native defects, at one k-point, corrected for their size, and set against HSE06's band edges", "program": "VASP 6.6.1, with our DFT code for the band edges and the permittivity, and pydefect 0.10.1 for the correction", "known_error": "Where two crystals' limits differed by 0.75 eV or more, the one with the lower value had reached the higher measured carrier density in 26 of 26 p-type pairs, mostly against three oxides, and 36 of 47 n-type ones, and in wide gaps the limits can be too hopeful by 0.7 eV or more."}, "notes": ["The limits are from vacancies of Sc, P and O; the vacancy of a whole PO₄ ion; interstitial Sc, P and O; the antisites O on Sc, O on P, Sc on O, P on O, P on Sc and Sc on P. Net charges are in brackets, with any spin. With its electrons paired, each is taken at its usual charges, or, if it has none, at growing charges of both signs, up to one that is too great for it, and beyond 4 only as far as its ions' full charges lead. Unpaired electrons are tried where one of those states has a level for them. A listed state needn't be the defect's stable one anywhere in the gap, and at a high charge may include carriers that the host traps beside it. No molecular ion was calculated as an interstitial. The supercell has 96 atoms, and its images lie 11.0 Å apart. There, at one mean-value k-point, away from Γ, VASP relaxed 84 defect structures with PBEsol, and then, with r²SCAN, each defect's best at each charge that it held. A relaxation stops, often at its first step in the second functional, once it is predicted to gain under 4 meV more in the first or 8 meV in the second, and that gain is counted. One that runs out of steps may have up to 50 meV left. The size correction (after Kumagai and Oba) uses a static permittivity of 10.2 to 12.7 by axis.", "A limit is the Fermi level at which the first of these native defects costs nothing, and says nothing of whether a dopant dissolves or is shallow.", "The remaining notes are on the crystal's structure and ground state.", "The gap in r²SCAN is typically 20 to 30% too narrow, by our tests."], "caution": "Some of these results are doubtful; see the notes after them.", "structure": {"origin_choice": 2, "cell": {"a": 6.591, "c": 5.793}, "sites": [["Sc", "4a", 0, 0.75, 0.125], ["P", "4b", 0, 0.25, 0.375], ["O", "16h", 0, 0.0698, 0.2065]], "relaxed_in": "r²SCAN", "starting_structure": "a measured one from the Crystallography Open Database"}, "values": {"host_band_gap_eV": 6.7, "p_type_limit_above_valence_band_eV": 0.87, "n_type_limit_below_conduction_band_eV": 1.1, "growth_for_these_limits": "the best for each doping", "are_only_lower_bounds": true}, "ground_state": {"method": "r²SCAN", "program": "our DFT code", "energy_above_hull_meV_per_atom": 0, "magnetic_order": "none"}, "notes_on_the_results": {"notes": ["Aligned by the mean electrostatic potential, HSE06's valence-band top lies 0.81 eV below r²SCAN's, and its conduction-band bottom 0.65 eV above r²SCAN's, whose gap is 5.24 eV with the supercell's settings. The chemical potentials are bounded by the crystal's competing phases, calculated in our DFT code with r²SCAN at 0 K, and by O₂ at 1000 K and 1 bar, with free energies from CODATA and the NIST-JANAF tables. Any lower form of its own formula is ignored.", "p-type limit: 0.87 eV, counted from the valence-band top into the gap. With the Fermi level there, the O vacancy (2+) and the PO₄ vacancy (3+) cost nothing. This is in the growth that favours p-type doping most, with chemical potentials, counted from the elements at 0 K, of −9.24 eV for Sc, −5.34 eV for P and −1.10 eV for O, in equilibrium with O₂ gas at 1000 K and 1 bar.", "In that growth, with the Fermi level at the valence-band top, the formation energies, in the order in which the donors would pin it, are −1.75 eV for the O vacancy (2+), −2.62 eV for the PO₄ vacancy (3+), −0.80 eV for Sc on O (5+), −0.40 eV for interstitial Sc (3+), −0.49 eV for interstitial P (5+), 1.93 eV for P on O (5+), 1.81 eV for Sc on O (4+, spin 1/2), 1.99 eV for interstitial P (4+, spin 1/2), 3.51 eV for P on O (4+, spin 1/2), 1.88 eV for the PO₄ vacancy (2+, spin 1/2), 3.13 eV for Sc on O (3+), 4.23 eV for P on O (3+), 2.87 eV for P on Sc (2+), 3.38 eV for interstitial Sc (2+, spin 1/2), 2.99 eV for the O vacancy (+, spin 1/2), 6.53 eV for Sc on O (2+, spin 1/2), 7.00 eV for P on O (2+, spin 1/2), 3.96 eV for P on Sc (+, spin 1/2), 9.25 eV for O on P (+), 9.38 eV for P on O (+), 10.64 eV for O on Sc (+) and 11.19 eV for Sc on O (+). Around the O vacancy (2+), its nearest P (at first 1.54 Å away) moves about 0.85 Å outwards.", "n-type limit: 1.10 eV, counted from the conduction-band bottom into the gap. With the Fermi level there, the Sc vacancy (3−) costs nothing. This is in the growth that favours n-type doping most, with chemical potentials, counted from the elements at 0 K, of −4.04 eV for Sc, 0.00 eV for P and −3.74 eV for O, in equilibrium with elemental P and solid Sc₂O₃ from the Materials Project.", "In that growth, with the Fermi level at the conduction-band bottom, the formation energies, in the order in which the acceptors would pin it, are −3.31 eV for the Sc vacancy (3−), −2.73 eV for the P vacancy (5−), −0.98 eV for Sc on P (2−), −1.35 eV for O on Sc (5−), 0.27 eV for interstitial O (2−), 0.61 eV for the P vacancy (4−, spin 1/2), 0.93 eV for O on Sc (4−, spin 1/2), 2.05 eV for O on P (5−), 1.64 eV for the Sc vacancy (2−, spin 1/2), 4.31 eV for O on P (4−, spin 1/2), 3.54 eV for O on Sc (3−), 2.08 eV for P on O (−), 7.16 eV for O on P (3−), 6.94 eV for O on Sc (2−, spin 1/2), 3.52 eV for interstitial O (−, spin 1/2), 4.10 eV for Sc on P (−, spin 1/2), 10.17 eV for O on P (2−, spin 1/2), 7.86 eV for Sc on O (−), 11.48 eV for O on Sc (−) and 14.49 eV for O on P (−). Around the Sc vacancy (3−), its 8 nearest O (at first 2.16 to 2.26 Å away) move about 0.1 Å outwards.", "HSE06 often falls short in a gap this wide. DD-RSH-CAM, a hybrid whose exact exchange follows the crystal's screening in r²SCAN, puts the band edges 8.9 eV apart, by our DFT code and without spin–orbit coupling. In oxides that is often 0.5 eV or more too wide. With its edges in place of HSE06's, the same defects would give a p-type limit of 2.03 eV and an n-type limit of 2.12 eV. That can't be trusted across so large a difference, but the limits from HSE06 are probably too hopeful.", "O on Sc (3+), O on Sc (2+), O on P (3+), O on P (2+), P on O (7+) and P on O (6+) are left out, since each doesn't hold that charge here, and takes electrons from the valence band or from distant atoms. Sc on O (3−), Sc on O (2−), P on O (3−) and P on O (2−) are left out, since each doesn't hold that charge here, and gives electrons to the conduction band or to distant atoms. O on P (7−) is left out, since it gave no energy, so a limit may in truth lie deeper in the gap. Whether a defect holds a charge was tested only in PBEsol or r²SCAN, so a state that is left out might be held with the Fermi level between r²SCAN's band edge and HSE06's. One of the runs for each of O on P (+) and O on Sc (5−) gave no usable energy, so a cheaper form may have been missed. A hole or an electron in a wide orbital that is made of a band's own states is taken to move with that band's edge from r²SCAN to HSE06. The formation energies above include that change, which is 1.61 eV for O on Sc (+)."]}, "run_times": {"this_property": ["Our DFT code, r²SCAN single point (12 atoms, 72 k-points): 6 s on 4 vCPUs (Intel Xeon Platinum 8375C).", "Our DFT code, HSE06 single point with band energies (12 atoms, 45 k-points, bands at 3 k-points): 20 s on 16 vCPUs (AMD EPYC).", "Our DFT code, r²SCAN single point with band energies (12 atoms, 192 k-points, bands at 4 k-points): 6 s on 4 vCPUs (AMD EPYC).", "Our DFT code, r²SCAN DFPT Γ-point phonons, permittivity and Born charges with their ground state (12 atoms, 72 k-points, further k-points of its own for the field's response): 12 s on 16 vCPUs (Intel Xeon).", "pydefect, finite-size charge corrections, 122 runs: 2 to 5 s each on 4 vCPUs, summing to 5.1 min.", "Our DFT code, r²SCAN DFPT permittivity and Born charges with their ground state (12 atoms, 72 k-points, further k-points of its own for the field's response): 6 s on 4 vCPUs (AMD EPYC).", "Our DFT code, RPA@r²SCAN dielectric matrix at one q-point with its ground state (12 atoms, 4 k-points, 1,130 empty bands, 150 eV screening cutoff): 18 s on 16 vCPUs (Intel Xeon).", "Our DFT code, DD-RSH-CAM single point (12 atoms, 45 k-points): 11 s on 16 vCPUs (Intel Xeon 6975P-C).", "Our DFT code, DD-RSH-CAM's screened stand-in single point with band energies (12 atoms, 45 k-points, bands at 3 k-points): 22 s on 16 vCPUs (Intel Xeon).", "Its runs, timed or not, include those on the perfect crystal, and any on an element, but not those behind its hull of competing phases."]}}